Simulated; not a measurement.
{"formula": "Mg4IrPdSi2", "space_group": "P-6m2", "property": "surface energy and work function", "of": {"face": "(1 0 -1 1)", "terminations": ["half a plane of Mg, with MgSi at 0.58 Å and Pd at 1.14 Å beneath it as cut", "half a plane of Mg, with Mg at 0.55 Å, MgSi at 1.10 Å and Ir at 1.67 Å beneath it as cut"]}, "method": {"name": "r²SCAN on a slab", "program": "dft", "known_error": "In our r²SCAN tests, work functions were 0.2 eV too low on average and up to 0.7 (37 faces of 16 crystals), and five elements' mean surface energies within 21% of measurement; compounds' are untested."}, "notes": ["The surface stress is rough: in our test on one face of a metal, it went from 0.8 to 1.9 N/m with the mesh and the thickness.", "The cut leaves half of one plane on each side, and a face that ends in a whole plane can have very different values.", "The cut breaks 16.3 Mg–Si (2.81 to 2.84 Å), 10.0 Mg–Mg (2.80 to 2.90 Å), 8.8 Mg–Pd (2.84 to 2.94 Å), 6.3 Mg–Ir (2.81 Å), 2.5 Ir–Si (2.44 Å) and 2.5 Pd–Si (2.44 Å) bonds per nm², for the two new faces together.", "The slab's two sides differ, so its energy and stress are their means, and any pair of numbers is in the order of the terminations.", "The slab is bare and stoichiometric. A learned potential (PET-OMat) chose its cut and starting positions, from which r²SCAN relaxed it, with its middle held. A reconstruction may have been missed, and no other thickness was tried.", "The values leave out spin–orbit coupling."], "caution": "Some of these results are doubtful; see the notes after them.", "structure": {"cell": {"a": 4.23, "c": 8.682}, "sites": [["Mg", "2g", 0, 0, 0.3328], ["Mg", "2h", "1/3", "2/3", 0.161], ["Ir", "1a", 0, 0, 0], ["Pd", "1d", "1/3", "2/3", 0.5], ["Si", "1e", "2/3", "1/3", 0], ["Si", "1f", "2/3", "1/3", 0.5]], "relaxed_in": "r²SCAN", "starting_structure": "a calculated one from the Open Quantum Materials Database", "slab": {"atoms": 64, "thickness_A": 13.5, "surface_cell": {"a": 8.46, "b": 9.66, "gamma": 77.3}}}, "values": {"mean_surface_energy_J_per_m2": 1.26, "work_function_eV": [3.37, 3.4], "mean_tensile_surface_stress_averaged_over_directions_N_per_m": 1.3, "outer_atoms_move_out_from_slab_middle_A": [{"Mg": -0.28}, {"Mg": -0.29}]}, "ground_state": {"method": "r²SCAN", "program": "dft", "energy_above_hull_meV_per_atom": 5, "magnetic_order": "none"}, "notes_on_the_results": {"notes": ["Relaxing moves Mg atoms by up to 1.8 Å, so the values are of a face that has rearranged, and may no longer end as it was cut.", "Another cut of this face gives 1.31 J/m², as the mean of its two sides."]}, "run_times": {"this_property": ["The learned potential PET-OMat, first guess at the structure, which DFT may not use (8 atoms): 6 s on 4 vCPUs (Intel Xeon).", "The learned potential PET-OMat, screening and relaxations of candidate slabs, 3 runs (at most 112 atoms): from 83 s (1 face) to 6.3 min (13 faces) on 16 vCPUs (AMD EPYC), summing to 9.2 min.", "r²SCAN relaxation in a fixed cell, 5 runs (cell with vacuum): from 19 s (16 atoms, 81 k-points, 5 steps) to 3.1 min (64 atoms, 20 k-points, 5 steps) on 16 vCPUs (Intel Xeon), summing to 6.3 min.", "r²SCAN single point, 4 runs: from 20 s (8 atoms, 1,352 k-points) to 1.9 min (8 atoms, 1,560 k-points) on 4 vCPUs (Intel Xeon), summing to 4.0 min.", "r²SCAN single point, 5 runs: from 19 s (24 atoms, 91 k-points, cell with vacuum) to 3.8 min (64 atoms, 42 k-points, cell with vacuum) on 16 vCPUs, summing to 8.4 min.", "Together these used 6.7 vCPU-hours.", "These runs were for 5 cuts of its faces together."]}}